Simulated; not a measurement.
{"formula": "TaNiAl", "space_group": "Amm2", "property": "electric field gradients and quadrupole couplings", "method": {"name": "r²SCAN", "program": "our DFT code", "known_error": "In our tests on 74 crystals, none a known magnet or with a U, 83 quadrupole couplings lay typically 10% from the measured ones, but small ones can be far off, and in four salts with nearly degenerate d orbitals Fe's Mössbauer splittings were mostly 1.6 to 3 times too large."}, "notes": ["The gradients are for atoms at rest. Vzz is the tensor's principal value of largest size. A coupling is the size of eQVzz/h, for the isotope's tabulated quadrupole moment Q (Stone, IAEA, INDC(NDS)-0833, 2021). A site's number counts its element's sites in the structure's order.", "Spin–orbit coupling is left out, which can move the gradients at and beside Ta. In our tests it moved some heavy elements' by next to nothing, and Bi's in Bi₂Se₃ by over half.", "The gradients are those of the magnetic state, whose order, uneven filling of the orbitals or slight distortion can give a site a gradient or an asymmetry that the structure's symmetry forbids. Where it makes a site's atoms differ, the largest is given. An NQR line leaves out the hyperfine field of that order, which would split it."], "caution": "Some of these results are doubtful; see the notes after them.", "values": {"sites": {"Ta1": {"Vzz_1e21_V_per_m2": 2.74, "asymmetry": 0.93, "isotope": "181Ta", "quadrupole_coupling_size_MHz": 210, "highest_NQR_line_MHz": 40.8}, "Ta2": {"Vzz_1e21_V_per_m2": -5.51, "asymmetry": 0.29, "isotope": "181Ta", "quadrupole_coupling_size_MHz": 422, "highest_NQR_line_MHz": 89.7}, "Ni1": {"Vzz_1e21_V_per_m2": 1.24, "asymmetry": 0.23, "isotope": "61Ni", "quadrupole_coupling_size_MHz": 4.86, "highest_NQR_line_MHz": 2.45}, "Ni2": {"Vzz_1e21_V_per_m2": 0.54, "asymmetry": 0.54, "isotope": "61Ni", "quadrupole_coupling_size_MHz": 2.11, "highest_NQR_line_MHz": 1.1}, "Ni3": {"Vzz_1e21_V_per_m2": -1.69, "asymmetry": 0.73, "isotope": "61Ni", "quadrupole_coupling_size_MHz": 6.64, "highest_NQR_line_MHz": 3.6}, "Al1": {"Vzz_1e21_V_per_m2": -0.59, "asymmetry": 0.6, "Vzz_axis": "at 73° to its shortest bond (to Ni)", "isotope": "27Al", "quadrupole_coupling_size_MHz": 2.11, "highest_NQR_line_MHz": 0.595}, "Al2": {"Vzz_1e21_V_per_m2": -0.73, "asymmetry": 0.36, "Vzz_axis": "along c", "isotope": "27Al", "quadrupole_coupling_size_MHz": 2.58, "highest_NQR_line_MHz": 0.756}}}, "structure": {"cell": {"a": 7.958, "b": 4.99, "c": 8.407}, "sites": [["Ta", "4c", 0.1784, 0, 0], ["Ta", "4c", 0.3033, 0, 0.3286], ["Ni", "2a", 0, 0, 0.4927], ["Ni", "2b", 0.5, 0, 0.8236], ["Ni", "4d", 0, 0.2407, 0.2496], ["Al", "4c", 0.2374, 0, 0.6701], ["Al", "4e", 0.5, 0.2427, 0.0697]], "relaxed_in": "r²SCAN", "starting_structure": "a calculated one from the Materials Project"}, "ground_state": {"method": "r²SCAN", "program": "our DFT code", "energy_above_hull_meV_per_atom": 34, "magnetic_order": "antiferromagnetic", "kind_of_order_is_decided_in_this_method": false}, "notes_on_the_results": {"notes": ["By Löwdin's projections, Al1's p orbital along the axis of Vzz holds 0.92 electrons, and the two across it 0.86 each on average; Al2's p orbital along the axis of Vzz holds 0.94 electrons, and the two across it 0.80 each on average. These counts move charge from anions to cations, so they compare only between sites with like neighbours, and to about 0.03 electron. In our tests an imbalance of under 0.2 electron followed the gradient poorly.", "The gradient at Ni1, Ni2 and Ni3 is less sure than the known error says. In our repeats of gradients over 0.3 × 10²¹ V/m² that passed our other checks, our DFT code's and VASP's sizes differed by over a quarter at 17 of 48 sites of Ni and 12 of 44 of Ir, against 4% of all others.", "At Ta1, Ta2, Ni1, Ni2 and Ni3, a coarser mesh of k-points may change the gradient by up to a quarter, or by 0.04 × 10²¹ V/m² where it is small.", "Where the asymmetry is near 1, Vzz's sign and axis say little.", "The remaining notes are on the crystal's structure and ground state.", "The crystal lies 34 meV per atom above another structure of this formula, one from Alexandria in space group Imma.", "The magnetic order is undecided, since the lowest states are too close to rank with confidence. DFT often gives a metal weak moments that the real one lacks, so this one's may not be real."]}, "run_times": {"this_property": ["Our DFT code, r²SCAN single point with electric field gradients, 2 runs (24 atoms, spin-polarised): 3.6 min (300 k-points) and 5.2 min (576 k-points) on 16 vCPUs (Intel Xeon).", "Our DFT code, r²SCAN single point (24 atoms, 300 k-points, spin-polarised): 3.0 min on 16 vCPUs (Intel Xeon).", "Together these used 3.2 vCPU-hours."]}}